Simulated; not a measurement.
{"formula": "Fe2Ni3Al", "space_group": "Cmmm", "property": "Bader charges", "method": {"name": "r²SCAN, with Bader's analysis of the density", "program": "our DFT code", "known_error": "In our tests on over 100 crystals, our DFT code's and VASP's mean charges of an element differed by 0.01 e in the median, and by about 0.3 e at most, in perchlorates, where our DFT code's match a calculation with all the electrons."}, "notes": ["Sites are numbered by element in the order of the structure's list, and are given only where an element's atoms differ by 0.05 e or more.", "A Bader charge is not an oxidation state: in a salt it's usually smaller, and in an alloy it also counts how the atoms share the space.", "Our own script averages the atoms' charges, and gives any maximum of the density on a bond between two like atoms of a non-metal or metalloid to those atoms.", "Electrons between the atoms, as in an electride, count as an atom's unless the density has a maximum there.", "The remaining notes are on the crystal's structure and ground state.", "r²SCAN puts the magnetic metals Cr, Fe and Co too low in energy beside many of their compounds, so one that has been made can seem unstable, most of all where that element is among its competing phases.", "r²SCAN can give a metal moments that are too large, or that the real one lacks, and can choose the wrong order."], "structure": {"cell": {"a": 3.669, "b": 11.027, "c": 6.796}, "sites": [["Fe", "2a", 0, 0, 0], ["Fe", "2d", 0, 0, 0.5], ["Fe", "4i", 0, 0.3335, 0], ["Ni", "4l", 0, 0.5, 0.2516], ["Ni", "8n", 0, 0.1657, 0.2551], ["Al", "4j", 0, 0.3364, 0.5]], "relaxed_in": "r²SCAN", "starting_structure": "a calculated one from the Alexandria database"}, "values": {"mean_charges_e": {"Fe": 0.28, "Ni": -0.81, "Al": 1.87}, "charges_of_unlike_sites_e": {"Fe1": 0.35, "Fe2": 0.06, "Fe3": 0.36, "Ni1": -0.67, "Ni2": -0.88}, "mean_basin_volumes_Å3": {"Fe": 11.1, "Ni": 13.6, "Al": 5.6}}, "ground_state": {"method": "r²SCAN", "program": "our DFT code", "energy_above_hull_meV_per_atom": 51, "magnetic_order": "ferromagnetic"}, "run_times": {"this_property": ["Our DFT code, r²SCAN single point with Bader charges (12 atoms, 750 k-points, spin-polarised): 81 s on 16 vCPUs (AMD EPYC)."]}}